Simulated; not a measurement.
{"formula": "La3Rh2Ge4", "space_group": "C2/m", "property": "electric field gradients and quadrupole couplings", "method": {"name": "r²SCAN", "program": "dft", "known_error": "In our tests on 74 crystals, 83 quadrupole couplings of various elements lay typically 10% from the measured ones, and within 25% four times in five, though small ones can be far off."}, "notes": ["The gradients are for atoms at rest. Vzz is the tensor's principal value of largest size. A coupling is the size of eQVzz/h, for the isotope's tabulated quadrupole moment Q (Stone, IAEA, INDC(NDS)-0833, 2021). A site's number counts its element's sites in the structure's order."], "caution": "Some of these results are doubtful; see the notes after them.", "values": {"sites": {"La1": {"Vzz_1e21_V_per_m2": -8.19, "asymmetry": 0.55, "Vzz_axis": "at 42° to its shortest bond (to Rh)", "isotope": "139La", "quadrupole_coupling_size_MHz": 40.8, "highest_NQR_line_MHz": 8.47}, "La2": {"Vzz_1e21_V_per_m2": -5.8, "asymmetry": 0.77, "Vzz_axis": "at 60° to its shortest bond (to Ge)", "isotope": "139La", "quadrupole_coupling_size_MHz": 28.9, "highest_NQR_line_MHz": 5.8}, "Rh": {"Vzz_1e21_V_per_m2": 10.8, "asymmetry": 0.4}, "Ge1": {"Vzz_1e21_V_per_m2": -7.33, "asymmetry": 0.73, "isotope": "73Ge", "quadrupole_coupling_size_MHz": 34.7, "highest_NQR_line_MHz": 5.53}, "Ge2": {"Vzz_1e21_V_per_m2": 8.83, "asymmetry": 0.92, "isotope": "73Ge", "quadrupole_coupling_size_MHz": 41.9, "highest_NQR_line_MHz": 6.47}}}, "structure": {"cell": {"a": 11.615, "b": 4.217, "c": 8.578, "beta": 101.24}, "sites": [["La", "2a", 0, 0, 0], ["La", "4i", 0.3328, 0, 0.3424], ["Rh", "4i", 0.3981, 0, 0.7292], ["Ge", "4i", 0.0513, 0, 0.382], ["Ge", "4i", 0.2681, 0, 0.9217]], "relaxed_in": "r²SCAN", "starting_structure": "a calculated one from the Alexandria database"}, "ground_state": {"method": "r²SCAN", "program": "dft", "energy_above_hull_meV_per_atom": 32, "magnetic_order": "none"}, "notes_on_the_results": {"notes": ["At Rh, Ge1 and Ge2, a coarser mesh of k-points may change the gradient by up to a quarter, or by 0.04 × 10²¹ V/m² where it is small.", "Where the asymmetry is near 1, Vzz's sign and axis say little."]}, "run_times": {"this_property": ["r²SCAN single point with electric field gradients, 2 runs (9 atoms): 20 s (960 k-points) and 34 s (1,920 k-points) on 16 vCPUs (AMD EPYC)."]}}